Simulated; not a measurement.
{"formula": "ZnSe", "space_group": "F-43m", "property": "a dopant's or impurity's charge states, levels and formation energy", "of": {"defect": "interstitial H"}, "series": ["Guests between the atoms in ZnSe (F-43m)", "H between the atoms in different crystals"], "results": {"r²SCAN": {"method": {"name": "r²SCAN supercell at one k-point, searched from several starting structures in PBEsol, corrected for its size, and set against HSE06's band edges, with the energies of the states that are stable or nearly so from a larger supercell of 128 atoms", "program": "VASP 6.6.1 for the supercells and the alignment of the band edges, and our DFT code for the host's permittivities, gap in HSE06 and competing phases, with our own scripts for the search, the relaxations and the size correction", "known_error": "As it's run here, 10 levels of interstitial hydrogen were 0.07 eV from measured ones on average, or 25% of their mean depth, and mostly too deep. The tests of the method as it's run here weren't blind: the calculation, and our rules for which values count, were refined after results on those cases had been seen, though nothing was fitted to them. With earlier builds and no larger supercell, a blind test passed our mark on hydrogen in eight semiconductors, whose depths were 0.07 eV from measured ones on average (17% of the mean depth). Formation energies were checked only for 8 interstitial 3d metals in Si, and were 0.43 eV (16%) from measured ones on average, and mostly too low.", "formation_energies": "They are VASP's, all shifted by under 0.01 eV, which is our DFT code's difference from it on single points at a charge of +1, each with its own elements. That is because VASP's PAW files here are lighter."}, "values": {"host_band_gap_in_HSE06_eV": 2.42, "stable_charges": [1, -1], "transition_levels": [{"charges": "+1/-1", "above_valence_band_eV": 1.65, "below_conduction_band_eV": 0.77}], "formation_energy_with_fermi_level_at_valence_band_top_eV": {"+1": 0.82, "-1": 4.12}, "formation_energy_with_fermi_level_in_mid_gap_eV": 2.03, "growth_for_these_energies": {"favours_the_defect": "most", "chemical_potentials_from_elements_at_0_K_eV": {"H": -0.71}, "in_equilibrium_with": ["H₂ gas at 1000 K and 1 bar"]}}, "bader_charges": {"method": "Bader's partition of r²SCAN's density in our DFT code, on VASP's structures and spins, in units of e. They are usually much smaller than formal charges.", "by_the_cell's_charge": {"+1": {"guest": -0.1, "nearest_neighbours": [{"element": "Se", "count": 1, "mean_charge": -0.32, "in_the_perfect_crystal": -0.84}]}, "−1": {"guest": -0.49, "nearest_neighbours": [{"element": "Zn", "count": 2, "mean_charge": 0.87, "in_the_perfect_crystal": 0.84}]}}}, "second_code": {"method": "Our DFT code repeated the stable states in r²SCAN as single points on VASP's structures and spins, with its own PAW files and its own energies of the elements. It then searched each for a lower electronic state, with the spin free and the atoms held. The structures, the band edges, any change in a larger supercell and any hydrogen-like estimate are taken from the first calculation, so those aren't checked.", "levels_above_valence_band": {"(+1/−1)": {"VASP_eV": 1.65, "dft_eV": 1.65, "difference_as_percent_of_the_gap": 0.1}}, "formation_energy_from_the_elements_in_mid_gap": {"VASP_eV": 1.32, "dft_eV": 1.32, "difference_as_percent": 0.2}, "search_by_charge": {"+1": "It found no state more than 0.05 eV lower.", "−1": "It found no state more than 0.05 eV lower."}}, "g0w0": {"method": "Our DFT code ran G₀W₀ from r²SCAN, without spin–orbit coupling, on the host's own cell, with a k-mesh of 4×4×4, and on the defect's closed shells, with the supercell's 54 sites and one k-point. A closed shell's quasiparticle gives the level with the atoms held, and our own code corrects that for the cell's size, taking its charge as a point. VASP's energy of the relaxation that follows is added where an electron leaves, and subtracted where one arrives. A level that takes several electrons at once is the mean of its steps. These levels weren't converged in the cell's size or checked against measurements, and a d or f level can depend strongly on the functional from which G₀W₀ starts.", "host's_gap_eV": 2.77, "levels": {"(+1/−1)": {"r²SCAN's_level_as_percent_of_HSE06's_gap": 68, "G₀W₀'s_level_above_its_valence_band_eV": 1.88, "as_percent_of_its_gap": 68, "steps": [{"from_charge": 1, "to_charge": 0, "G₀W₀'s_level_with_the_atoms_held_eV": 3.43, "r²SCAN's_relaxation_energy_eV": 0.9, "change_in_a_larger_supercell_eV": -0.02}, {"from_charge": -1, "to_charge": 0, "G₀W₀'s_level_with_the_atoms_held_eV": 0.62, "r²SCAN's_relaxation_energy_eV": 0.63}]}}}}, "HSE06": {"method": {"name": "HSE06 supercell at one k-point, with the atoms relaxed from where r²SCAN left them after a search in PBEsol, and corrected for its size, with r²SCAN's changes of energy in a larger supercell of 128 atoms", "program": "Our DFT code, after the semilocal runs in VASP 6.6.1, with our own scripts for the search, the relaxations and the size correction", "known_error": "As it's run here, 10 levels of interstitial hydrogen were 0.06 eV from measured ones on average, or 23% of their mean depth. The tests of the method as it's run here weren't blind: the calculation, and our rules for which values count, were refined after results on those cases had been seen, though nothing was fitted to them. With an earlier build of VASP, no larger supercell and the atoms held, a blind test passed our mark on hydrogen in eight semiconductors, whose depths were 0.09 eV from measured ones on average (20% of the mean depth)."}, "values": {"host_band_gap_eV": 2.42, "stable_charges": [1, -1], "transition_levels": [{"charges": "+1/-1", "above_valence_band_eV": 1.72, "below_conduction_band_eV": 0.7}]}}, "DD-RSH-CAM": {"method": {"name": "DD-RSH-CAM supercell at one k-point, with the atoms relaxed from where r²SCAN left them after a search in PBEsol, and corrected for its size, with r²SCAN's changes of energy in a larger supercell of 128 atoms", "program": "Our DFT code, after the semilocal runs in VASP 6.6.1, with our own scripts for the search, the relaxations and the size correction", "known_error": "As it's run here, 10 levels of interstitial hydrogen were 0.18 eV from measured ones on average, or 67% of their mean depth, and mostly too deep. We count that as a miss. The tests of the method as it's run here weren't blind: the calculation, and our rules for which values count, were refined after results on those cases had been seen, though nothing was fitted to them. With an earlier build of VASP, no larger supercell and the atoms held, a blind test passed our mark on hydrogen in eight semiconductors, whose depths were 0.13 eV from measured ones on average (29% of the mean depth)."}, "values": {"host_band_gap_eV": 3.08, "stable_charges": [1, -1], "transition_levels": [{"charges": "+1/-1", "above_valence_band_eV": 2.01, "below_conduction_band_eV": 1.07}]}}}, "agreement": "The functionals r²SCAN, HSE06 and DD-RSH-CAM agree that this defect can turn positive (a donor level) or negative (an acceptor level), and that it is stable at a charge of +1 and −1. A level counts here however deep it is, and needn't dope the crystal. The one level that can be compared is (+1/−1): r²SCAN, HSE06 and DD-RSH-CAM put it 68%, 71% and 65% of the way up their gaps, and differ by 6% of the gap. These results aren't independent: the hybrids start from r²SCAN's structures and spins, or from each other's, and try no other charge, and r²SCAN takes HSE06's band edges.", "formation_energy_from_the_elements_in_mid_gap": {"about": "The guest comes from its element at 0 K, and any atom that it replaces returns to its own, so no compound limits their chemical potentials. The Fermi level is in the middle of HSE06's gap, and each method has its own lowest charge there. The elements have r²SCAN's structures and magnetic orders in each method, but for weak moments and moves worth under 0.05 eV, and any change that r²SCAN found in a larger supercell is added in each. Unless it's noted otherwise, the r²SCAN and rev-vdW-DF2 values are VASP's, shifted by our DFT code's difference from it on single points in r²SCAN. The HSE06 value comes from the same code and supercells as its levels, with no dispersion forces. The rev-vdW-DF2 value comes from single points in VASP on r²SCAN's structures and spins, at each charge within 0.5 eV of the lowest in r²SCAN. HSE06's and rev-vdW-DF2's formation energies haven't been checked against measurements.", "r²SCAN": {"program": "VASP, shifted towards our DFT code", "charge": 1, "energy_eV": 1.32}, "HSE06": {"program": "our DFT code", "charge": 1, "energy_eV": 1.32, "by_charge_with_fermi_level_at_valence_band_top_eV": {"+1": 0.11, "−1": 3.55}}, "rev-vdW-DF2": {"program": "VASP, shifted towards our DFT code", "charge": 1, "energy_eV": 1.31}, "agreement": {"on_the_sign": "they agree", "spread_eV": 0.01, "spread_as_percent_of_the_mean_size": 1}}, "explaining_quantities": {"about": "These are for the first supercell, and the charges that came out stable, except those whose energy is only an estimate. Each functional relaxes from the last one's structure, and stops once it's predicted to gain under 8 meV more (16 in r²SCAN, after its first step), so distances may be a few hundredths of an Å off its own minimum, or still the last one's. One k-point can split bonds that should be equal, by as much as 6% for a soft centre in a narrow gap, and so a splitting of that size doesn't show a real distortion. A guest's move off its site may be false too. Orbitals are Kohn–Sham ones at the supercell's one k-point, which misses the band edges, and count from that functional's own valence-band top with no correction for the cell's charge, so they aren't transition levels. The nearest atoms needn't all be bonded.", "host_band_edges_on_r²SCAN's_structure_with_the_mean_potentials_aligned": {"r²SCAN": {"valence_band_top_eV": 0.0, "conduction_band_bottom_eV": 1.86}, "HSE06": {"valence_band_top_eV": -0.34, "conduction_band_bottom_eV": 2.08}}, "host_static_permittivity_in_r²SCAN_principal_values": [9.5, 9.5, 9.5], "r²SCAN": {"moments_and_shares": "within VASP's atomic spheres", "by_charge": {"+1": {"nearest_atoms_Å": {"Se": [1.49, 3.07], "Zn": [2.07, 3.08]}, "largest_move_of_a_host_atom_Å": 0.71, "the_cell's_moment_μB": 0, "highest_filled_orbital": {"eV": -0.15, "percent_on_the_guest": 0}, "lowest_empty_orbital": {"eV": 2.71, "percent_on_the_guest": 7}}, "-1": {"nearest_atoms_Å": {"Zn": [1.68, 1.78, 2.61, 2.61]}, "largest_move_of_a_host_atom_Å": 0.75, "the_cell's_moment_μB": 0, "highest_filled_orbital": {"eV": 0.32, "percent_on_the_guest": 18}, "lowest_empty_orbital": {"eV": 2.99, "percent_on_the_guest": 0}}}}, "HSE06": {"moments_and_shares": "Hirshfeld's and Voronoi's, in our DFT code", "by_charge": {"+1": {"nearest_atoms_Å": {"Se": [1.47, 3.09], "Zn": [2.1, 3.07]}, "largest_move_of_a_host_atom_Å": 0.72, "the_cell's_moment_μB": 0, "highest_filled_orbital": {"eV": -0.2, "percent_on_the_guest": 0}, "lowest_empty_orbital": {"eV": 3.39, "percent_on_the_guest": 14}}, "-1": {"nearest_atoms_Å": {"Zn": [1.73, 1.8, 2.57, 2.57]}, "largest_move_of_a_host_atom_Å": 0.73, "the_cell's_moment_μB": 0, "highest_filled_orbital": {"eV": 0.3, "percent_on_the_guest": 26}, "lowest_empty_orbital": {"eV": 3.61, "percent_on_the_guest": 0}}}}, "DD-RSH-CAM": {"moments_and_shares": "Hirshfeld's and Voronoi's, in our DFT code", "by_charge": {"+1": {"nearest_atoms_Å": {"Se": [1.47, 3.08], "Zn": [2.11, 3.06]}, "largest_move_of_a_host_atom_Å": 0.73, "the_cell's_moment_μB": 0, "highest_filled_orbital": {"eV": -0.2, "percent_on_the_guest": 0}, "lowest_empty_orbital": {"eV": 3.97, "percent_on_the_guest": 21}}, "-1": {"nearest_atoms_Å": {"Zn": [1.76, 1.81, 2.55, 2.55]}, "largest_move_of_a_host_atom_Å": 0.7, "the_cell's_moment_μB": 0, "highest_filled_orbital": {"eV": 0.34, "percent_on_the_guest": 29}, "lowest_empty_orbital": {"eV": 4.26, "percent_on_the_guest": 0}}}}}, "structure": {"host": {"relaxed_in": "r²SCAN", "relaxed_by": "our DFT code", "cell": {"a": 5.667}, "sites": [["Zn", "4a", 0, 0, 0], ["Se", "4c", 0.25, 0.25, 0.25]], "starting_structure": "a measured one from the Crystallography Open Database"}, "defect_in_r²SCAN": {"supercell_vectors_Å": [[-8.5, 0.0, 8.5], [0.0, 8.5, 8.5], [-8.5, 8.5, 0.0]], "the_16_nearest_atoms_from_the_guest_by_charge_Å": {"+1": [["Se", -0.7, -0.96, 0.89], ["Zn", 1.37, 1.07, -1.13], ["Se", -0.5, 2.1, -2.18], ["Zn", -2.01, 0.73, 2.21], ["Zn", -2.0, -2.27, -0.82], ["Se", 2.4, 2.1, 0.73], ["Zn", 1.05, -2.23, 2.17], ["Se", 2.39, -0.8, -2.17], ["Se", -3.31, 2.07, 0.68], ["Se", -3.32, -0.75, -2.16], ["Zn", -1.89, 3.52, -0.7], ["Zn", -1.89, 0.63, -3.59], ["Se", -0.47, 2.07, 3.52], ["Zn", 0.91, 3.52, 2.11], ["Se", -0.47, -3.6, -2.15], ["Zn", 0.91, -2.17, -3.59]], "-1": [["Zn", 1.02, 0.85, 1.03], ["Zn", -1.05, 0.98, -1.06], ["Zn", -1.41, -1.6, 1.5], ["Zn", 1.5, -1.61, -1.41], ["Se", 0.06, 2.88, 0.06], ["Se", 0.12, -0.21, -2.88], ["Se", -2.88, -0.21, 0.12], ["Se", 2.96, -0.21, -0.03], ["Se", -0.03, -0.21, 2.97], ["Se", 0.05, -3.0, 0.05], ["Se", -2.68, 2.52, -2.67], ["Zn", -1.38, 4.17, 1.5], ["Zn", 1.5, 4.17, -1.38], ["Zn", -4.23, 1.27, 1.48], ["Zn", 1.49, 1.27, -4.23], ["Se", 2.8, 2.53, 2.8]]}}}, "notes": {"on all the methods": ["Charges from +1 to −1 were calculated, in a supercell of 54 atoms whose images lie 12.0 Å apart. There, at one mean-value k-point, away from Γ, VASP relaxed 52 defect structures with PBEsol, and then, with r²SCAN, the best at each charge that the defect held. A relaxation stops, often at its first step in the second functional, once it is predicted to gain under 4 meV more in the first or 8 meV in the second (16 after its first step), and that gain is counted. One that runs out of steps may have up to 50 meV left. The size correction (after Kumagai and Oba) uses a static permittivity of 9.5. Of the structures in PBEsol, 36 began from random places, at charges of +1, 0 and −1. Where PBEsol left other forms near the best there, the lowest few were relaxed in r²SCAN too. Last, three in PBEsol began from the best structure of a nearby charge. That stage, with its finds carried to nearby charges, lowered the first supercell's own state by 0.06 eV at +1. Since the first supercell's size can decide between close structures, one more of them, at a charge of +1, was relaxed in r²SCAN in a larger one too. No clearly lower state came of that.", "Only the nearest neighbours are listed, so longer bonds may be left out.", "Every value leaves out spin–orbit coupling, which in r²SCAN narrows the host's gap by 0.12 eV (7%).", "The host was relaxed with its symmetry kept. On a coarser k-mesh that both codes took, VASP's gap with the supercell's PAW files differs from our DFT code's in HSE06 by −0.020 eV (−0.8%), and in DD-RSH-CAM by −0.033 eV (−1.1%).", "DD-RSH-CAM's share of exact exchange comes from the electronic permittivity in r²SCAN, and wasn't made self-consistent. Fitted to the screening in the random-phase approximation on r²SCAN's bands, its inverse range is 1.23 Å⁻¹.", "The search can still miss a lower structure. In 91 settled defects of a random sample, twelve further random starting structures at each charge that they held lowered the least energy at some Fermi level by over 0.1 eV in 11, in r²SCAN's first supercell. The median of those falls was 0.4 eV (17% of the gap), and the largest 1.9 eV. Counting unstable charges too, 27 of 424 states fell by over 0.1 eV. This record's values include no such further random structures.", "At a charge of +1, the stage with random starts replaced the search's earlier state, for a gain of under 0.5 eV. That earlier state may not have gone on to any larger supercell or hybrid, where it could be the lower. ", "To scale any error here, 0.1 eV is 4.1% of this crystal's gap in HSE06. The tests and other runs of ours that the methods' notes cite mostly used earlier builds of the programs."], "on r²SCAN": ["Aligned by the mean electrostatic potential, HSE06's valence-band top lies 0.34 eV below r²SCAN's, and its conduction-band bottom 0.22 eV above r²SCAN's, whose gap is 1.86 eV with the supercell's settings. Unless it is said below, a deep level stays put while those edges move, so its depth changes by that edge's shift.", "With r²SCAN, VASP also relaxed the states that are stable or nearly so in a larger supercell, of 128 atoms whose images lie 16.0 Å apart, and corrected them likewise. That changed their energies by +0.01 eV at +1, −0.01 eV at 0, +0.05 eV at 0 with the electron trapped and −0.01 eV at −1. The results include those changes, while the structures and the relaxation that follows a capture are the first cell's. Any other charge takes the change of the nearest one that was repeated without a trapped carrier. Counting from the valence-band top, the first cell alone gave (+1/−1) at 1.66 eV.", "The level (+1/−1) takes more than one electron at once (negative U), and there the charge 0 lies 0.28 eV higher with its electron self-trapped (and its self-interaction taken out).", "At a charge of +1, it has 1 Se at 1.49 Å, and one Zn atom has moved 0.7 Å away from it. At a charge of −1, it has 2 Zn at 1.68 to 1.78 Å, and one Zn atom has moved 0.8 Å towards it.", "The following capture's numbers are only for information, and aren't settled, since one of its two states is never stable. At a charge of 0 the defect can capture a hole from the valence-band top, which frees 1.93 eV. The atoms then move, by 4.0 amu^½ Å in mass-weighted distance, and give 0.95 eV to phonons, so the emission peaks at 0.98 eV. Of that relaxation, 0.12 eV is the correction for the cell's size, mostly for the ions' polarisation beyond it. The motion and its forces are only those within the cell. By the forces that set off that motion, the phonons' mean energy is 148 meV, and so the Huang–Rhys factor is 6.4. That makes the band 0.88 eV wide at half its height in the cold, and 0.89 eV at 300 K. The two states' parabolas cross 0.25 eV up, which is the classical barrier to capture without light. Any error in HSE06's gap passes into these energies. This capture is at the level (+1/0), 1.93 eV above the valence-band top and 0.49 eV below the conduction-band bottom. That isn't among the levels above, since the state at a charge of 0 misses being stable by 0.28 eV where it comes nearest. In that state the electron traps itself. 37% of its orbital is on one Se, with 21% on one Zn and 13% on one H nearby. The Se's bond to H, of 1.49 Å, lengthens by 0.28 Å, and its 3 bonds to Zn, of 2.52 Å, shorten by 0.09 Å. The Se moves 0.22 Å relative to those neighbours.", "With the Fermi level at the valence-band top, the formation energy is 2.75 eV at a charge of 0. By these runs that charge is never stable.", "H₂ is taken as no richer than at 1000 K and 1 bar, and all else is at 0 K.", "HSE06 often makes so wide a gap too narrow, by a few tenths of an eV or, in the widest, by over 2 eV, so levels may lie further from one edge or both than is given, and one just inside the true gap may be missed. The edges' error also passes into the formation energies of charged states, and of those with a shallow or localised carrier.", "The chemical potentials rest on energies at 0 K in r²SCAN, by our DFT code, of the elements, the host and any competing phases, each relaxed within its symmetry and searched for lower magnetic states in small cells. Those phases were picked from lists of known and predicted crystals by earlier calculations and learned potentials' estimates, so one may have been missed. Unmeasured cells that seem to be only the host with a little of the guest weren't counted."], "on HSE06": ["Our DFT code then relaxed the perfect cell and four of the defect's structures in HSE06, on the same lattice. The perfect cell's atoms hardly moved. The valence-band top is the perfect cell's highest level, moved by HSE06's step from its k-point to the true top, and the gap of 2.4 eV is HSE06's by our DFT code.", "At each structure's end our DFT code searched for a lower electronic state, with the net spin free. The atoms were held in that search, so it can miss a state that is lower only once they have moved. For the states that count it found none more than 0.03 eV lower.", "With r²SCAN, VASP also relaxed the states that are stable or nearly so in a larger supercell, of 128 atoms whose images lie 16.0 Å apart, and corrected them likewise. That changed their energies by +0.01 eV at +1, +0.05 eV at 0 and −0.01 eV at −1. HSE06 wasn't run in that cell, and its energies at those charges are given the same changes. Any other charge takes the change of the nearest one that was repeated without a trapped carrier. Where its own electron is spread and not trapped, that state takes the change of the one without it.", "As the Fermi level rises through the gap, the defect's charge goes from +1 to −1. (+1/−1) lies 1.72 eV above the valence-band top and 0.70 eV below the conduction-band bottom. It takes more than one electron at once (negative U), and there the charge 0 lies 0.57 eV higher.", "Counting from the valence-band top, the study from r²SCAN's energies, in the same gap, has (+1/−1) at 1.65 eV.", "At a charge of +1, it has 1 Se at 1.47 Å, and one Zn atom has moved 0.7 Å away from it. At a charge of −1, it has 2 Zn at 1.73 to 1.80 Å, and one Zn atom has moved 0.7 Å towards it.", "The defect's own relaxation in HSE06 gained 0.01 eV at +1, 0.04 eV at 0 and 0.01 eV at −1.", "From H₂ gas at 1000 K and 1 bar, whatever else that would form, H⁺ costs 0.82 eV with the Fermi level at the valence-band top.", "HSE06 often makes so wide a gap too narrow, by a few tenths of an eV or, in the widest, by over 2 eV, so levels may lie further from one edge or both than is given, and one just inside the true gap may be missed."], "on DD-RSH-CAM": ["Our DFT code then relaxed the perfect cell and four of the defect's structures in DD-RSH-CAM, on the same lattice. The perfect cell's atoms hardly moved. The valence-band top is the perfect cell's highest level, moved by DD-RSH-CAM's step from its k-point to the true top, and the gap of 3.1 eV is DD-RSH-CAM's by our DFT code. DD-RSH-CAM's share of exact exchange falls from 100% at short range to 16% at long range, which is the inverse of the crystal's electronic permittivity, and is half way between at 0.4 Å.", "At each structure's end our DFT code searched for a lower electronic state, with the net spin free. The atoms were held in that search, so it can miss a state that is lower only once they have moved. For the states that count it found none more than 0.03 eV lower.", "With r²SCAN, VASP also relaxed the states that are stable or nearly so in a larger supercell, of 128 atoms whose images lie 16.0 Å apart, and corrected them likewise. That changed their energies by +0.01 eV at +1, +0.05 eV at 0 and −0.01 eV at −1. DD-RSH-CAM wasn't run in that cell, and its energies at those charges are given the same changes. Any other charge takes the change of the nearest one that was repeated without a trapped carrier. Where its own electron is spread and not trapped, that state takes the change of the one without it.", "As the Fermi level rises through the gap, the defect's charge goes from +1 to −1. (+1/−1) lies 2.01 eV above the valence-band top and 1.07 eV below the conduction-band bottom. It takes more than one electron at once (negative U), and there the charge 0 lies 0.50 eV higher.", "Counting from the valence-band top, the study from r²SCAN's energies, in HSE06's gap of 2.4 eV, has (+1/−1) at 1.65 eV. That puts (+1/−1) 0.77 eV below HSE06's conduction-band bottom.", "At a charge of +1, it has 1 Se at 1.47 Å, and one Zn atom has moved 0.7 Å away from it. At a charge of −1, it has 2 Zn at 1.76 to 1.81 Å, and one Zn atom has moved 0.7 Å towards it.", "The defect's own relaxation in DD-RSH-CAM gained 0.01 eV at +1, 0.09 eV at 0 and 0.03 eV at −1.", "From H₂ gas at 1000 K and 1 bar, whatever else that would form, H⁺ costs 0.59 eV with the Fermi level at the valence-band top."]}, "run_times": ["HSE06 single point, with a search for lower states, in our DFT code (54 atoms): 17 s on one H200.", "HSE06 relaxation, with a search for lower states, in our DFT code, 4 runs (54 to 55 atoms): 16 to 26 s each on one H200.", "HSE06 band edges of the host in our DFT code (2 atoms): 8 s on 16 vCPUs (AMD EPYC).", "HSE06 relaxation, with a search for lower states, in our DFT code (55 atoms): 417 s on 8 vCPUs (AMD EPYC).", "DD-RSH-CAM single point, with a search for lower states, in our DFT code (54 atoms): 24 s on one H200.", "DD-RSH-CAM relaxation, with a search for lower states, in our DFT code, 3 runs (54 to 55 atoms): 15 to 40 s each on one H100.", "DD-RSH-CAM band edges of the host in our DFT code (2 atoms): 11 s on 16 vCPUs (AMD EPYC).", "DD-RSH-CAM relaxation, with a search for lower states, in our DFT code (55 atoms): 35 s on one H200.", "DD-RSH-CAM relaxation, with a search for lower states, in our DFT code (55 atoms): 690 s on 8 vCPUs (AMD EPYC).", "HSE06 single point of a reference in our DFT code (2 atoms): 5 s on 8 vCPUs (AMD EPYC).", "DD-RSH-CAM single point of a reference in our DFT code (2 atoms): 6 s on 8 vCPUs (AMD EPYC).", "r²SCAN single point, with a search for lower states, in our DFT code, 3 runs (54 to 55 atoms): 41 to 59 s each on 8 vCPUs (AMD EPYC).", "r²SCAN single point of a reference in our DFT code (2 atoms): 4 s on 8 vCPUs (AMD EPYC).", "G₀W₀ of the host in our DFT code (2 atoms): 7 s on 16 vCPUs (AMD EPYC).", "G₀W₀ of a doped supercell in our DFT code, 2 runs (55 atoms): 85 to 226 s each on 16 vCPUs (AMD EPYC)."]}